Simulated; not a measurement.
{"formula": "TaNb14V", "space_group": "P4/mmm", "property": "electric field gradients and quadrupole couplings", "method": {"name": "r²SCAN", "program": "dft", "known_error": "In our tests on 74 crystals, none a known magnet or with a U, 83 quadrupole couplings lay typically 10% from the measured ones, but small ones can be far off, and in four salts with nearly degenerate d orbitals Fe's Mössbauer splittings were mostly 1.6 to 3 times too large."}, "notes": ["Spin–orbit coupling is left out, which can move the gradients at and beside Ta. In our tests it moved some heavy elements' by next to nothing, and Bi's in Bi₂Se₃ by over half.", "The gradients are those of the magnetic state, whose order, uneven filling of the orbitals or slight distortion can give a site a gradient or an asymmetry that the structure's symmetry forbids. An NQR line leaves out the hyperfine field of that order, which would split it.", "The remaining notes are on the crystal's structure and ground state.", "r²SCAN can give a metal moments that are too large, or that the real one lacks, and can choose the wrong order."], "caution": "Some of these results are doubtful; see the notes after them.", "structure": {"cell": {"a": 6.588, "c": 6.58}, "sites": [["Ta", "1a", 0, 0, 0], ["Nb", "1b", 0, 0, 0.5], ["Nb", "1d", 0.5, 0.5, 0.5], ["Nb", "2e", 0, 0.5, 0.5], ["Nb", "2f", 0, 0.5, 0], ["Nb", "8r", 0.2513, 0.2513, 0.2492], ["V", "1c", 0.5, 0.5, 0]], "relaxed_in": "r²SCAN", "starting_structure": "a calculated one from the Alexandria database"}, "values": {"sites": null}, "ground_state": {"method": "r²SCAN", "program": "dft", "energy_above_hull_meV_per_atom": 19, "magnetic_order": "antiferromagnetic"}, "notes_on_the_results": {"notes": ["The gradients are for atoms at rest. Vzz is the tensor's principal value of largest size, in 10²¹ V/m², and η its asymmetry. C_Q is the size of eQVzz/h, for ⁹³Nb, which has spin 9/2 and Q = −320 mb (Stone, IAEA, INDC(NDS)-0833, 2021). A site's number counts its element's sites in the structure's order. None is given as a value, since a gradient at Nb didn't settle.", "At Nb1, Vzz = −0.72 along c and η = 0, so ⁹³Nb has C_Q = 5.60 MHz and its highest NQR line at 0.933 MHz. A coarser mesh of k-points changes it by 17%.", "The gradient at Nb2 didn't settle, since its Vzz of about +0.52 changes by 0.29 on a coarser mesh of k-points.", "At Nb3, Vzz = +1.44 at right angles to c and η = 0.53, so ⁹³Nb has C_Q = 11.1 MHz and its highest NQR line at 1.81 MHz. A coarser mesh of k-points changes it by 8%.", "The gradient at Nb4 didn't settle, since its Vzz of about −1.17 changes by 0.35 on a coarser mesh of k-points.", "At Nb5, Vzz = ±0.87 and η = 0.97, so ⁹³Nb has C_Q = 6.71 MHz and its highest NQR line at 1.03 MHz. A coarser mesh of k-points changes it by 18%.", "By Löwdin's projections, Nb1's d orbitals hold 4.34 electrons, and dxy + dx²−y² − (dxz + dyz)/2 − dz² is +0.02, with z along the axis of Vzz; Nb3's d orbitals hold 4.36 electrons, and dxy + dx²−y² − (dxz + dyz)/2 − dz² is 0.00, with z along the axis of Vzz; Nb5's d orbitals hold 4.36 electrons, and dxy + dx²−y² − (dxz + dyz)/2 − dz² is +0.05, with z along the axis of Vzz. These counts move charge from anions to cations, so they compare only between sites with like neighbours, and to about 0.03 electron. A positive imbalance makes Vzz more positive, but uneven p orbitals, which aren't counted, often outweigh it.", "Vzz at other sites: Ta +4.30, V +0.06.", "At another element's site that isn't called unsure, a coarser mesh of k-points may change the gradient by up to a quarter, or by 0.04 × 10²¹ V/m² where it is small."]}, "run_times": {"this_property": ["r²SCAN single point with electric field gradients, 2 runs (32 atoms, spin-polarised): 74 s (192 k-points) and 1.8 min (5×5×5 k-mesh) on 16 vCPUs (Intel Xeon).", "r²SCAN single point (32 atoms, 7×7×7 k-mesh, spin-polarised): 4.0 min on 16 vCPUs (Intel Xeon).", "Together these used 1.9 vCPU-hours."]}}